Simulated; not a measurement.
{"formula": "Tl3AgU2S6", "space_group": "C2/m", "property": "orbital make-up of the electronic states", "method": {"name": "r²SCAN+rVV10, with Löwdin's projections of the states", "program": "our DFT code", "known_error": "In our tests on 61 crystals, our DFT code and VASP agreed within 0.05 eV on a centre and 1 point on a share nine times in ten, but another choice of orbitals often changes a share by 10 to 60% of itself, and typically moves a centre by 0.1 eV, or by 0.3 for an early metal's d and 0.7 for a metal's p."}, "notes": ["Our DFT code projects the states on free atoms' orbitals, made orthogonal by Löwdin's method, and our own script averages over energy, so counts and shares are approximate.", "A shell's centre is the mean energy of the middle 80% of its filled states, over all its element's atoms, and its marks are the means around their 10% and 90% points. Its count includes its share of the bonds, so a formally empty shell has one too.", "Energies are from the Fermi level, and states are counted down to −12 eV, or −17 for Tl 6s, Tl 6p, U 6d and S 3p. A shell may have gaps between its marks, so its centre is a mean and needn't be a level. Weight in a distant band can pull a mark far out, and the centre too.", "In reality the 5f states of U are much changed by spin–orbit coupling and by correlation, which are left out, so their figures are only a rough guide.", "Densities of states are of both spins, and are converged to about 5%, except beside narrow peaks and in dips. Those at the Fermi level are averaged over about 0.1 eV, so beside a steep edge they take in its tail.", "The rest of the states lies in shells that aren't named, such as most elements' outer s, or in no orbital, as between the atoms. Most metals' empty p shells aren't projected on, so their neighbours' counts and shares take in part of that weight.", "The d shell of U is wide enough to take in part of the neighbours' states, so its weight in the filled states and at the Fermi level can be too high.", "These states are calculated without spin–orbit coupling, which would split Tl 6p.", "The remaining notes are on the crystal's structure and ground state.", "A partly filled 5f shell has several states in r²SCAN, and a calculation can end in one that is up to 0.1 eV per atom above the lowest, with another gap and another ranking of the magnetic orders.", "The ground state's moments on uranium are the spins alone, without the orbital moments that spin–orbit coupling brings. The real moments on uranium, and their order, may be quite different, or they may vanish.", "r²SCAN puts the filled 5f levels of uranium too high and the empty ones too low, which can close a gap.", "The ground state's two gaps alone don't show whether spin–orbit coupling has inverted the bands.", "r²SCAN+rVV10 can give a metal moments that are too large, or that the real one lacks, and can choose the wrong order."], "caution": "The crystal's structure or ground state is in some doubt; see the notes after the results.", "structure": {"cell": {"a": 6.861, "b": 11.953, "c": 7.794, "beta": 106.55}, "sites": [["Tl", "2a", 0, 0, 0], ["Tl", "4g", 0, 0.3422, 0], ["Ag", "2d", 0, 0.5, 0.5], ["U", "4h", 0, 0.167, 0.5], ["S", "4i", 0.218, 0, 0.6943], ["S", "8j", 0.2456, 0.3217, 0.708]], "relaxed_in": "r²SCAN+rVV10", "starting_structure": "a calculated one from the Alexandria database"}, "values": {"filled_shells": {"Tl 6s": {"electrons_per_atom": 1.9, "centre_eV": -5.23, "lower_mark_eV": -7.0, "upper_mark_eV": -2.0}, "Tl 6p": {"electrons_per_atom": 0.9, "centre_eV": null, "lower_mark_eV": null, "upper_mark_eV": -2.3}, "Ag 4d": {"electrons_per_atom": 9.9, "centre_eV": -3.91, "lower_mark_eV": -4.6, "upper_mark_eV": -2.3}, "U 6d": {"electrons_per_atom": 2.4, "centre_eV": null, "lower_mark_eV": null, "upper_mark_eV": -2.2}, "U 5f": {"electrons_per_atom": 2.9, "centre_eV": -1.16, "lower_mark_eV": -3.1, "upper_mark_eV": -0.3}, "S 3p": {"electrons_per_atom": 4.5, "centre_eV": -3.34, "lower_mark_eV": -5.2, "upper_mark_eV": -1.9}}, "states_at_the_fermi_level_per_eV_per_atom": 0.15, "mean_states_per_eV_per_atom_in_ranges_from_the_fermi_level": {"−1.5 to 0 eV": 0.31, "−0.3 to 0 eV": 0.19, "0 to 0.3 eV": 0.2, "0 to 1.5 eV": 0.82}, "shares_at_the_fermi_level_percent": {"U 5f": 79, "S 3p": 10, "U 6d": 7, "Tl 6p": 2, "the rest": 3}, "states_at_the_fermi_level_per_eV_per_atom_of_its_element": {"Tl 6s": 0.001, "Tl 6p": 0.01, "Ag 4d": 0.003, "U 6d": 0.063, "U 5f": 0.71, "S 3p": 0.029}}, "ground_state": {"method": "r²SCAN+rVV10", "program": "our DFT code", "energy_above_hull_meV_per_atom": 22, "magnetic_order": "antiferromagnetic", "kind_of_order_is_decided_in_this_method": false}, "notes_on_the_results": {"notes": ["Part of Tl 6p lies far down, among the s bands, which pull its lower mark down to −13.0 eV, and can pull its centre too, which comes out at −5.47 eV, so neither is given as a value.", "Part of U 6d lies far down, among the s bands, which pull its lower mark down to −13.3 eV, and can pull its centre too, which comes out at −5.32 eV, so neither is given as a value.", "Within 1.5 eV of the Fermi level the density of states, per eV and atom and averaged over about 0.1 eV, is highest (2.33) at +1.45 eV. Unaveraged, it is under 0.002, as in a gap or a very light band, from about −1.17 to −0.87 eV.", "The remaining notes are on the crystal's structure and ground state.", "The magnetic order is undecided, since the lowest states are too close to rank with confidence.", "The ground state's bands, in r²SCAN+rVV10, touch or overlap only slightly, and that functional can close a real gap."]}, "run_times": {"this_property": ["Our DFT code, r²SCAN+rVV10 single point with density of states (24 atoms, 108 k-points, 605-point k-mesh for the density of states, spin-polarised): 23 min on 16 vCPUs (Intel Xeon)."]}}